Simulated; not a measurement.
{"subject": "A step of wet etching: the Al–O bond of AlF₂(H₂O)–OAl(OH)₂(H₂O), attacked in water by OH⁻, with 3 further water molecules", "context": "The cluster is a free molecule that stands for one site of Al₂O₃, with no lattice to hold it. A metal starts with at most four neighbours here, fewer than it has in many solids, and so may react far more easily than its film. Its levels include its uptake of water, which is taken to be fast, so they aren't like for like with a nonmetal's. It can take up only the case's own few waters, which it shares with any second metal, so it may still have too few. The etchant is met in TMAH, KOH and ammonia baths. Clusters and etchants are crossed systematically, so this needn't be a workable etch, and one step's rate isn't a film's etch rate.", "cluster_smiles": "[OH][Al]([OH])(<-[OH2])[O:2][Al:1](<-[OH2])([F])[F]", "etchant_smiles": "[OH-:3]", "numbered_atoms": "1 is the centre, 2 leaves it, and 3 or an atom like it attacks. Protons on N, O, S and halogens are free to move, so the names are of the starting forms.", "total_charge": -1, "method": {"search": "A learned potential (OrbMol-v2), with a correction for the solvent that we fitted to DFT, searched at random for the complexes, intermediates and saddles, with protons passing directly or by way of the other molecules. It kept only paths on which the named etchant breaks the named bond, though a water may bind the centre too, and which leave the cluster's other bonds whole. So an attack by another of the molecules, on another bond or on a capping group may be faster. It also left out structures with a further bridge to a metal, which can be much lower. Most of that search ran on a quicker network that we taught to copy the potential, which then refined the lowest. A second search tried more of the waters on each metal, and other ways of sharing them and their protons, at the minima and saddles of the likelier paths, and a third did so again at those that then seemed to decide the barrier. DFT converged those that seemed clearly lower, and ωB97M-V chose among them. B3LYP-D4 binds each of a metal's ligands about 10 kJ/mol more weakly than ωB97M-V. That, and its liking for H₃O⁺, were then allowed for in choosing those forms, the paths and the side wells. All structures are closed shells, so no path by way of radicals, or of the solid's own electrons and holes, was searched.", "structures_and_vibrations": "B3LYP-D4 in PySCF, in a C-PCM continuum of water with SMD's radii (but at least 2 Å for metals), then converged the lowest candidates, followed each saddle downhill to both its ends by relaxations in short steps, and gave the vibrations, by differences of its forces. Its basis is def2-SVP on H to F, and def2-TZVP on heavier atoms without the main groups' f functions, with diffuse functions on N, chalcogens and halogens. Every structure, vibration and energy here is from DFT or beyond. ", "energies": "Final energies are single points by PySCF, in the def2-TZVPD basis with density fitting, in SMD's continuum of water at 25 °C, with SMD18's radii for Br and I and at least 2 Å for each metal. Elements past Kr have def2's scalar-relativistic core potentials, and there is no other relativity, no spin–orbit coupling and no counterpoise correction. The second continuum is C-PCM, with 1.2 times the van der Waals radii (1.32 Å for H, and at least 2.4 Å for metals) and no surface tensions. The values in a vacuum are on the same structures. There most ions with two or more negative charges don't bind their last electrons, which only the basis holds in. CCSD(T) is a composite estimate of its basis limit in a vacuum, with ωB97M-V's solvation energy added: Hartree–Fock in quadruple zeta, MP2's correlation extrapolated from triple and quadruple zeta (both by PySCF), and Psi4's DLPNO-CCSD(T) less its local MP2 in triple zeta, with its normal cut-offs, but for a tight one on pairs and looser ones on triples. The bases are jun-cc-pV(n+d)Z for H, B to F and Al to Cl, cc-pwCVnZ for the d block, and aug-cc-pwCVnZ less its highest diffuse shell for the heavier p block, with core potentials from Cu on. The d block's outer cores and the heavier p block's d shells are correlated, and other cores are frozen. On 14 small reactions of ours, the local approximation was 0.014 eV (0.6% of their mean size) from canonical CCSD(T) on average, and at most 0.04 eV (3%), and bound every complex a little too weakly.", "charges_and_bond_orders": "Charges, Wiberg's bond orders (both in intrinsic atomic orbitals) and frontier levels are ωB97M-V's in SMD. Atoms are numbered by their lines in that point's own structure, and angles are in degrees.", "free_energies": "A free energy adds to each method's energy the zero-point and thermal terms of a rigid rotor and harmonic oscillator, with Grimme's free-rotor entropy for soft modes, at 1 mol/L. Each state is the lowest arrangement that was found for it, with no symmetry number or entropy of conformers, so values are for one bond. Changes of conformer and of hydrogen bonds, the moves of protons away from an intermediate's centre or within the reactants' and products' complexes, and a metal's uptake of water are all taken to be fast.", "barriers_and_rates": "The barrier is the largest rise in free energy along the path, from the separate reactants, their complex, or any intermediate that is reached before that rise's top. B3LYP-D4, with estimated thermal terms, judges which minima off the path are so reached. But where such a minimum seemed deep enough to raise the barrier, and its way in lay within about 30 kJ/mol of that top, ωB97M-V at 25 °C settles it for all methods. Every method's barrier is along the path that is lowest by ωB97M-V, which needn't be its own lowest. Rates are Eyring's, with no tunnelling or recrossing. The continuum is that of pure water at 25 °C at every temperature, which is a rough stand-in for a hot or concentrated bath, and its own entropy is counted in the energy. Bringing molecules together costs a gas's entropy here, so a barrier from the separate reactants probably grows too fast with temperature, by roughly 15 kJ/mol in 100 K, and these rates give no reliable activation energy."}, "known_errors": "These calculations missed their check against measurements, in every method. On 31 measured rates of molecules in water, ωB97M-V's barriers are 13 kJ/mol (17%) off on average, which is over a hundredfold in rate. It orders 49 of 53 clearly different pairs of molecules' rates rightly, but its differences are about as far off as the measured ones are large. Against 19 etch rates of Si, Ge and their compounds, each taken as one site's barrier, it's 27 kJ/mol (30%) off, and orders only 16 of 21 clear pairs rightly, so it doesn't predict selectivities. Its 22 activation energies are 30 kJ/mol (51%) too low on average. No molecule tested an oxidation, fluoride's attack on Si, or any bond of Si or Ge but Si–O, and nothing tested HfO₂, ZrO₂, a low-k film or any III–V compound but AlN. For metals, ωB97M-V's barriers are 15 kJ/mol (29%) too low on average for eight exchanges on dissolved Al and Ga. Against nine etch rates of metals' oxides they are 44 (54%) too low, and order only 8 of 14 clear pairs rightly. Water's own path also runs in such a bath, so a barrier above water's doesn't mean that this etchant slows the step. In our own tests, three new searches in place of the one, with an earlier and less thorough way of following them up, moved 102 barriers by 4 kJ/mol (6%) on average, 13 of them by over 10, and by at most 26. Converging and vibrating the structures again in a triple-zeta basis on every atom moved 21 smaller cases' barriers by 1.2 kJ/mol (1.4%) on average, and by at most 4. The forces leave out the grid's response. Adding it, on a finer grid, moved 34 structures' free energies by 0.3 kJ/mol on average (0.4% of a typical barrier), and by at most 3.", "separate_reactants": {"about": "The zero of every level is the cluster alone at 1 mol/L, and the etchant together with its waters at 1 mol/L, each in the continuum. The cluster's form has OH(Al) and OH(Al)(Al) in place of the named form's O(Al)(Al) and OH₂(Al), since none was found that is clearly lower by ωB97M-V. Its metal has taken up no more water there, so the other levels include any that it then binds.", "cluster": {"centre": "Al6", "centre's_charge": 1.68, "centre's_neighbours": [{"atoms": "Al6–O5", "group": "OH(Al), which leaves", "length_ang": 1.817, "bond_order": 0.43, "charge": -0.9, "hydrogen_bonds_accepted": 0}, {"atoms": "Al6–O7", "group": "OH", "length_ang": 1.753, "bond_order": 0.56, "charge": -0.91, "hydrogen_bonds_accepted": 1, "angle_from_the_leaving_atom": 101}, {"atoms": "Al6–F8", "group": "F", "length_ang": 1.693, "bond_order": 0.57, "charge": -0.66, "hydrogen_bonds_accepted": 0, "angle_from_the_leaving_atom": 108}, {"atoms": "Al6–F9", "group": "F", "length_ang": 1.693, "bond_order": 0.57, "charge": -0.66, "hydrogen_bonds_accepted": 0, "angle_from_the_leaving_atom": 110}], "highest_filled_eV": -11.103, "lowest_empty_eV": 0.405}, "etchant_with_its_waters": {"molecules": "OH⁻ + 3 H₂O", "highest_filled_eV": -9.85}}, "mechanism": "hydrolysis, in which the metal's uptake of water isn't counted as a step of its own", "lowest_path_found": [{"point": "the reactants' complex", "molecules": "Al₂H₉O₇F₂⁻ + 2 H₂O", "free_energy_at_25_C_kJ_per_mol": {"ωB97M-V": -65.0, "PBE0-D3(BJ)": -50.5, "r²SCAN-D4": -66.4, "LC-ωPBE-D3(BJ)": -55.0, "ωB97M-V in C-PCM": -85.4}, "energy_without_thermal_terms_by_ωB97M-V_kJ_per_mol": -155.5, "centre": "Al6", "centre's_charge": 1.48, "centre's_neighbours": [{"atoms": "Al6–O5", "group": "OH(Al), which leaves", "length_ang": 1.926, "bond_order": 0.36, "charge": -0.91, "hydrogen_bonds_accepted": 0}, {"atoms": "Al6–O7", "group": "OH", "length_ang": 1.839, "bond_order": 0.5, "charge": -0.94, "hydrogen_bonds_accepted": 1, "angle_from_the_leaving_atom": 91}, {"atoms": "Al6–F8", "group": "F", "length_ang": 1.806, "bond_order": 0.44, "charge": -0.67, "hydrogen_bonds_accepted": 1, "angle_from_the_leaving_atom": 91}, {"atoms": "Al6–F9", "group": "F", "length_ang": 1.775, "bond_order": 0.47, "charge": -0.7, "hydrogen_bonds_accepted": 0, "angle_from_the_leaving_atom": 169}, {"atoms": "Al6–O10", "group": "OH₂", "length_ang": 2.051, "bond_order": 0.3, "charge": -0.71, "hydrogen_bonds_accepted": 0, "angle_from_the_leaving_atom": 86}, {"atoms": "Al6–O13", "group": "OH₂", "length_ang": 2.037, "bond_order": 0.3, "charge": -0.72, "hydrogen_bonds_accepted": 0, "angle_from_the_leaving_atom": 86}]}, {"point": "saddle 1", "what": "Between the two ends of its descents, Al6–O5 breaks.", "unstable_mode_per_cm": "95i", "that_mode_mostly_changes": ["O5–Al6"], "free_energy_at_25_C_kJ_per_mol": {"ωB97M-V": -41.7, "PBE0-D3(BJ)": -40.1, "r²SCAN-D4": -45.3, "LC-ωPBE-D3(BJ)": -35.2, "ωB97M-V in C-PCM": -69.8}, "energy_without_thermal_terms_by_ωB97M-V_kJ_per_mol": -120.8, "centre": "Al6", "centre's_charge": 1.56, "centre's_neighbours": [{"atoms": "Al6–O5", "group": "OH(Al), which leaves", "length_ang": 2.658, "bond_order": 0.13, "charge": -0.93, "hydrogen_bonds_accepted": 0}, {"atoms": "Al6–O7", "group": "OH", "length_ang": 1.778, "bond_order": 0.54, "charge": -0.92, "hydrogen_bonds_accepted": 1, "angle_from_the_leaving_atom": 79}, {"atoms": "Al6–F8", "group": "F", "length_ang": 1.733, "bond_order": 0.52, "charge": -0.68, "hydrogen_bonds_accepted": 0, "angle_from_the_leaving_atom": 176}, {"atoms": "Al6–F9", "group": "F", "length_ang": 1.714, "bond_order": 0.54, "charge": -0.67, "hydrogen_bonds_accepted": 0, "angle_from_the_leaving_atom": 79}, {"atoms": "Al6–O11", "group": "OH", "length_ang": 1.765, "bond_order": 0.57, "charge": -0.95, "hydrogen_bonds_accepted": 1, "angle_from_the_leaving_atom": 75}]}, {"point": "the products' complex", "molecules": "AlH₅O₄ + AlH₂O₂F₂⁻ + 3 H₂O", "free_energy_at_25_C_kJ_per_mol": {"ωB97M-V": -57.8, "PBE0-D3(BJ)": -59.8, "r²SCAN-D4": -63.9, "LC-ωPBE-D3(BJ)": -51.2, "ωB97M-V in C-PCM": -82.1}, "energy_without_thermal_terms_by_ωB97M-V_kJ_per_mol": -140.2, "centre": "Al6", "centre's_charge": 1.6, "centre's_neighbours": [{"atoms": "Al6–O5", "group": "OH(Al), which leaves", "length_ang": 3.766, "bond_order": 0, "charge": -0.95, "hydrogen_bonds_accepted": 1}, {"atoms": "Al6–O7", "group": "OH", "length_ang": 1.765, "bond_order": 0.56, "charge": -0.92, "hydrogen_bonds_accepted": 1}, {"atoms": "Al6–F8", "group": "F", "length_ang": 1.724, "bond_order": 0.51, "charge": -0.65, "hydrogen_bonds_accepted": 1}, {"atoms": "Al6–F9", "group": "F", "length_ang": 1.711, "bond_order": 0.55, "charge": -0.67, "hydrogen_bonds_accepted": 0}, {"atoms": "Al6–O11", "group": "OH", "length_ang": 1.742, "bond_order": 0.62, "charge": -0.98, "hydrogen_bonds_accepted": 1}]}], "barrier": {"at_25_C_kJ_per_mol": {"ωB97M-V": 23.3, "PBE0-D3(BJ)": 10.5, "r²SCAN-D4": 21.1, "LC-ωPBE-D3(BJ)": 19.7, "ωB97M-V in C-PCM": 15.6}, "range_over_the_methods_kJ_per_mol": 12.8, "that_range_as_percent_of_ωB97M-V's_barrier": 55, "by_ωB97M-V_it_runs": "from the reactants' complex to saddle 1", "its_parts_by_ωB97M-V_kJ_per_mol": {"energy_in_a_vacuum": -3.0, "the_continuum": 37.7, "zero_point_energy": -7.7, "thermal_enthalpy": 0.7, "minus_T_times_entropy": -4.3}, "the_same_rise_by_the_structures'_B3LYP-D4_kJ_per_mol": 8.8}, "rates": [{"celsius": 25, "barrier_by_ωB97M-V_kJ_per_mol": 23.3, "log10_of_the_rate_per_second_with_1_mol_per_L_of_etchant": {"ωB97M-V": 8.7, "PBE0-D3(BJ)": 11.0, "r²SCAN-D4": 9.1, "LC-ωPBE-D3(BJ)": 9.3, "ωB97M-V in C-PCM": 10.1}}, {"celsius": 80, "barrier_by_ωB97M-V_kJ_per_mol": 23.0, "log10_of_the_rate_per_second_with_1_mol_per_L_of_etchant": {"ωB97M-V": 9.5, "PBE0-D3(BJ)": 11.4, "r²SCAN-D4": 9.8, "LC-ωPBE-D3(BJ)": 10.0, "ωB97M-V in C-PCM": 10.6}}], "net_reaction": {"about": "That bond's reaction with the neutral reagent, between separate molecules in the continuum with no explicit water, each at 1 mol/L but for water, which is pure. The form of [OH][Al]([OH])(<-[OH2])[O][Al](<-[OH2])([F])[F] that is used has OH(Al) and OH(Al)(Al) in place of the named form's O(Al)(Al) and OH₂(Al), since none was found that is clearly lower by ωB97M-V. Against eight measured equilibria, ωB97M-V's net reactions are 28 kJ/mol (109%) too favourable for the four in which HF replaces a borate's OH, and 6 (47%) off on average for the rest.", "smiles": "O + [OH][Al]([OH])(<-[OH2])[O][Al](<-[OH2])([F])[F] >> [OH][Al](<-[OH2])([F])[F] + [OH][Al]([OH])([OH])<-[OH2]", "free_energy_at_25_C_kJ_per_mol": {"ωB97M-V": 35.0, "PBE0-D3(BJ)": 41.6, "r²SCAN-D4": 40.7, "LC-ωPBE-D3(BJ)": 38.9, "CCSD(T)": 34.4, "ωB97M-V in C-PCM": 44.2}, "energy_without_thermal_terms_by_ωB97M-V_kJ_per_mol": 63.4}, "starts_in_the_search": 12824, "series": ["MF₂(H₂O)–OM(OH)₂(H₂O), in which what changes is the element M", "AlF₂(H₂O)–OAl(OH)₂(H₂O) with each etchant"], "structures_ang": {"the separate cluster": ["O 0.246 2.043 1.744", "Al 0.892 0.700 0.873", "O 0.935 1.002 -0.944", "O 2.445 0.309 1.514", "O -0.216 -0.752 0.807", "Al -1.362 -1.384 -0.453", "O -0.749 -0.586 -1.889", "F -1.219 -3.070 -0.473", "F -2.950 -0.953 -0.053", "H -0.648 2.347 1.539", "H 0.955 1.908 -1.293", "H -0.199 -1.282 1.624", "H 2.963 -0.393 1.098", "H -1.347 -0.319 -2.601", "H 0.253 0.431 -1.492"], "the reactants' complex": ["O -0.458 0.932 3.224", "Al 0.589 0.323 1.972", "O 1.991 1.383 1.760", "O 1.179 -1.339 2.109", "O -0.227 0.229 0.375", "Al 0.452 -0.170 -1.383", "O -0.935 -1.338 -1.695", "F -0.363 1.295 -2.055", "F 1.375 -0.543 -2.852", "O 2.025 1.046 -0.881", "O -2.466 1.687 -0.422", "O -3.417 -0.842 -1.029", "O 1.519 -1.648 -0.474", "H -1.252 0.430 3.448", "H 1.899 2.313 2.007", "H 1.907 -1.527 2.717", "H 2.458 -1.664 -0.712", "H -2.955 0.848 -0.598", "H -2.466 -1.079 -1.283", "H 2.131 1.254 0.095", "H -1.059 0.747 0.295", "H -1.813 1.724 -1.156", "H -0.875 -1.781 -2.551", "H -3.610 -1.372 -0.241", "H 1.484 -1.654 0.532", "H 2.889 0.745 -1.198"], "saddle 1": ["O -1.512 -0.020 -0.028", "Al -0.861 -1.697 -0.355", "O -2.146 -2.875 -0.484", "O -0.044 -1.567 -1.905", "O 0.170 -1.881 1.054", "Al 0.801 0.103 2.707", "O -0.913 0.452 2.389", "F 1.303 1.425 3.709", "F 1.030 -1.251 3.733", "O 0.125 0.522 -3.560", "O 1.918 0.262 1.350", "O -0.706 2.009 -1.412", "O 1.537 2.567 0.041", "H -1.216 0.772 -0.601", "H -2.582 -3.157 0.331", "H 0.197 -2.390 -2.353", "H -0.552 0.421 -4.245", "H 0.446 -2.759 1.342", "H -1.249 1.278 2.762", "H 0.048 -0.295 -2.992", "H -1.337 0.245 0.955", "H 1.768 -0.463 0.722", "H -0.405 1.590 -2.255", "H 0.127 2.256 -0.935", "H 1.722 1.707 0.516", "H 2.331 2.745 -0.485"], "the products' complex": ["O -1.565 -0.062 -0.309", "Al -1.075 -1.743 -0.822", "O -2.441 -2.672 -1.393", "O 0.141 -1.421 -2.054", "O -0.483 -2.421 0.686", "Al 0.618 0.679 2.519", "O -1.089 0.700 2.071", "F 1.390 2.137 2.019", "F 0.792 0.647 4.221", "O 2.304 -0.266 -0.813", "O 1.373 -0.684 1.742", "O -0.871 1.996 -1.743", "O 1.605 2.366 -0.741", "H -1.330 0.729 -0.897", "H -2.761 -2.503 -2.289", "H 0.369 -2.142 -2.656", "H 2.044 -0.409 0.133", "H -0.315 -3.371 0.729", "H -1.662 1.411 2.389", "H 1.573 -0.698 -1.321", "H -1.414 0.241 0.664", "H 0.750 -1.384 1.432", "H -1.421 2.774 -1.567", "H 0.031 2.216 -1.377", "H 1.519 2.449 0.230", "H 1.918 1.429 -0.853"]}, "run_times": ["search by a learned potential (OrbMol-v2) plus a model of solvation (26 atoms): 750 s on 32 vCPUs (AMD EPYC).", "convergence of saddles, with the descents to their ends, by B3LYP-D4 in C-PCM water, in PySCF (26 atoms): 532 s on 8 vCPUs (AMD EPYC).", "relaxation of the lowest candidates by B3LYP-D4 in C-PCM water, in PySCF, 5 runs (15 to 26 atoms): 160 to 542 s each on 8 vCPUs (AMD EPYC, Intel Xeon).", "search by a learned potential (OrbMol-v2) plus a model of solvation, 7 runs (11 to 26 atoms): 74 to 1,042 s each on 16 vCPUs (AMD EPYC, Intel Xeon).", "vibrations by B3LYP-D4 in C-PCM water, in PySCF, 6 runs (15 to 26 atoms): 202 to 1,125 s each on 16 vCPUs (AMD EPYC).", "def2-TZVPD single points in PySCF, in four functionals in SMD water, and in ωB97M-V also in C-PCM and a vacuum, 4 runs (26 atoms): 551 to 702 s each on 8 vCPUs (AMD EPYC, Intel Xeon).", "def2-TZVPD single points in PySCF, in four functionals in SMD water, and in ωB97M-V also in C-PCM and a vacuum, 6 runs (3 to 15 atoms): 18 to 401 s each on 4 vCPUs (AMD EPYC).", "relaxation of the lowest candidates by B3LYP-D4 in C-PCM water, in PySCF, 4 runs (3 to 11 atoms): 17 to 152 s each on 4 vCPUs (AMD EPYC).", "vibrations by B3LYP-D4 in C-PCM water, in PySCF, 4 runs (3 to 11 atoms): 7 to 184 s each on 4 vCPUs (AMD EPYC).", "search by a learned potential (OrbMol-v2) plus a model of solvation, 3 runs (3 to 10 atoms): 10 to 229 s each on 4 vCPUs (AMD EPYC)."]}